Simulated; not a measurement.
{"formula": "C17H14ClNO5", "space_group": "P-1", "property": "refractive index and optical absorption", "method": {"name": "r²SCAN+rVV10 by independent particles, moved to HSE06's gap, without excitons, local fields, phonons or spin–orbit coupling", "program": "dft", "known_error": "In our tests on three crystals of molecules or rare-gas atoms the refractive index was 6 to 9% too high, partly because their relaxed cells are denser than the measured ones."}, "notes": ["Local fields, which are strong in a molecule or a molecular ion, would lower the index most along its bonds, and can halve the birefringence, though they hardly changed a carbonate's.", "The onsets rest on HSE06's gap, which is too narrow in such crystals, and leave out excitons, which lower a real edge and so take back much of that error, or reverse it. In our two tests, that gap lay 0.3 and 0.4 eV above the measured edge of absorption.", "The remaining notes are on the crystal's structure and ground state.", "In a crystal of molecules, the gap in r²SCAN+rVV10 was typically 35 to 45% narrower than by G₀W₀ in our tests."], "values": {"refractive_index_at_long_wavelengths": 1.74, "electronic_permittivity": 3.03, "refractive_index_at_589_nm": 1.79, "refractive_index_at_589_nm_by_polarisation": {"at 60° from a": 1.64, "at 30° from a": 1.71, "at 22° from c": 2.0}, "birefringence_at_long_wavelengths": 0.32, "birefringence_at_589_nm": 0.359, "abbe_number": 21, "onset_of_direct_absorption_at_1_per_μm_eV": 3.27, "onset_above_band_gap_eV": 0.05, "onset_of_direct_absorption_at_10_per_μm_eV": 4.57, "direct_absorption_at_589_nm_per_μm": 0, "efficiency_of_an_ideal_solar_cell_0.5_μm_thick_by_direct_absorption_percent": 1.4}, "structure": {"cell": {"a": 7.097, "b": 11.039, "c": 11.622, "alpha": 64.95, "beta": 88.33, "gamma": 70.48}, "sites": [["C", "2i", 0.0024, 0.2138, 0.0192], ["C", "2i", 0.094, 0.8379, 0.1492], ["C", "2i", 0.1081, 0.1091, 0.8363], ["C", "2i", 0.1429, 0.7854, 0.0587], ["C", "2i", 0.164, 0.053, 0.7386], ["C", "2i", 0.191, 0.5046, 0.726], ["C", "2i", 0.2036, 0.1614, 0.0027], ["C", "2i", 0.204, 0.6504, 0.669], ["C", "2i", 0.2254, 0.454, 0.6387], ["C", "2i", 0.2366, 0.148, 0.5225], ["C", "2i", 0.2413, 0.0302, 0.5073], ["C", "2i", 0.2563, 0.111, 0.9109], ["C", "2i", 0.2599, 0.5654, 0.5194], ["C", "2i", 0.2681, 0.2653, 0.42], ["C", "2i", 0.2796, 0.0259, 0.3887], ["C", "2i", 0.2987, 0.2602, 0.3069], ["C", "2i", 0.3242, 0.3762, 0.19], ["H", "2i", 0.0408, 0.7494, 0.9076], ["H", "2i", 0.0415, 0.0285, 0.7098], ["H", "2i", 0.159, 0.4541, 0.8229], ["H", "2i", 0.2105, 0.8381, 0.2071], ["H", "2i", 0.2129, 0.4068, 0.1101], ["H", "2i", 0.2179, 0.9383, 0.5823], ["H", "2i", 0.2283, 0.3524, 0.6464], ["H", "2i", 0.2645, 0.359, 0.4305], ["H", "2i", 0.2662, 0.7716, 0.4808], ["H", "2i", 0.3188, 0.1582, 0.0641], ["H", "2i", 0.3021, 0.9583, 0.7729], ["H", "2i", 0.3053, 0.469, 0.2071], ["H", "2i", 0.4131, 0.0722, 0.897], ["H", "2i", 0.4737, 0.3414, 0.162], ["O", "2i", 0.1804, 0.7301, 0.7198], ["O", "2i", 0.2008, 0.1656, 0.6285], ["O", "2i", 0.2904, 0.5611, 0.4176], ["O", "2i", 0.293, 0.9278, 0.361], ["O", "2i", 0.306, 0.1445, 0.2905], ["N", "2i", 0.2475, 0.6788, 0.5458], ["Cl", "2i", 0.3957, 0.7195, 0.0407]], "relaxed_in": "r²SCAN+rVV10", "starting_structure": "a measured one from the Crystallography Open Database"}, "ground_state": {"method": "r²SCAN+rVV10", "program": "dft", "energy_above_hull_meV_per_atom": 272, "magnetic_order": "none"}, "notes_on_the_results": {"notes": ["Every transition is moved up by 0.91 eV, which makes the least direct gap 3.27 eV, as in HSE06. The band gap in HSE06 is 3.21 eV, and without phonons nothing is absorbed between the two.", "The transition across r²SCAN+rVV10's least direct gap, at Γ, is forbidden or nearly so: its Kane energy 2|p|²/m is under 0.01 eV. The first transition at that point whose mean Kane energy is 1 eV or more lies 1.79 eV higher.", "Some polarisation reaches 1 per μm at 3.27 eV, and each has done so by 4.55 eV. But they don't all reach it at once until 4.98 eV.", "Up to 10 eV, the mean ε₂, smoothed by 0.1 eV, has 5 peaks, of which the lowest in energy and the most prominent are 2.8 at 5.0 eV, 5.8 at 6.0 eV, 0.88 at 7.8 eV and 1.8 at 8.9 eV."]}, "run_times": {"this_property": ["HSE06 single point with band energies (76 atoms, 12 k-points, bands at 4 k-points): 91 s on 32 vCPUs (Intel Xeon).", "r²SCAN+rVV10 single point with independent-particle optics (76 atoms, 36 k-points, 309 bands, k·p interpolation between the k-points): 2.7 min on 16 vCPUs (Intel Xeon).", "r²SCAN+rVV10 single point with independent-particle optics (76 atoms, 36 k-points, 1 k-point for the optics, 99 empty bands): 1.7 min on 16 vCPUs (Intel Xeon).", "Together these used 2.0 vCPU-hours."]}}